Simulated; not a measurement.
{"formula": "SnO2", "space_group": "Pa-3", "property": "point defect", "of": {"defect": "Ga on Sn's site"}, "method": {"name": "HSE06 supercell at one k-point, with the atoms held where r²SCAN left them after a search in PBEsol, and corrected for its size", "program": "VASP 6.6.1, with our DFT code for the band gap and the permittivities, and pydefect 0.10.1 for the correction", "known_error": "Only two deep acceptors' levels were checked, which were 0.06 and 0.13 eV deeper than measured; it binds localised holes less deeply than our study in r²SCAN, by up to 2 eV in the widest gaps."}, "notes": ["This Ga has no valence electron left to give once the defect's charge is −1, so at +1 the further holes are on the host's atoms. Only the nearest neighbours are listed, so longer bonds may be left out.", "The remaining notes are on the crystal's structure and ground state.", "The gap of an oxide of Zn, Cd, In or tetravalent Sn in r²SCAN is often half the real one."], "caution": "Some of these results are doubtful; see the notes after them.", "structure": {"cell": {"a": 5.101}, "sites": [["Sn", "4a", 0, 0, 0], ["O", "8c", 0.3397, 0.3397, 0.3397]], "relaxed_in": "r²SCAN", "starting_structure": "a calculated one from the Materials Project"}, "values": {"host_band_gap_eV": 2.57, "stable_charges": [2, 1, -1], "transition_levels": [{"charges": "+2/+1", "above_valence_band_eV": 0.61, "below_conduction_band_eV": 1.96}, {"charges": "+1/-1", "above_valence_band_eV": 1.06, "below_conduction_band_eV": 1.5}]}, "ground_state": {"method": "r²SCAN", "program": "our DFT code", "energy_above_hull_meV_per_atom": 99, "magnetic_order": "none"}, "notes_on_the_results": {"notes": ["Charges from +3 to −1 were calculated, in a supercell of 96 atoms whose images lie 10.2 Å apart. There, at one mean-value k-point, away from Γ, VASP relaxed 17 defect structures with PBEsol, and then, with r²SCAN, the best at each charge that the defect held. A relaxation stops, often at its first step in the second functional, once it is predicted to gain under 4 meV more in the first or 8 meV in the second, and that gain is counted. One that runs out of steps may have up to 50 meV left. The size correction (after Kumagai and Oba) uses a static permittivity of 21.", "VASP then ran HSE06 on five of the defect's structures and on the perfect cell, with the atoms held. Those are the states that were stable in r²SCAN or might become so, and the hybrid hasn't tested any other charge. The valence-band top is the perfect cell's highest level, moved by r²SCAN's step from its k-point to the true top, and the gap of 2.6 eV is HSE06's by our DFT code. These values leave out spin–orbit coupling, which hardly changes the ground state's gap.", "As the Fermi level rises through the gap, the defect's charge goes from +2 to +1, then −1. (+2/+1) lies 0.61 eV above the valence-band top and 1.96 eV below the conduction-band bottom. (+1/−1) lies 1.06 eV above the valence-band top and 1.50 eV below the conduction-band bottom. It takes more than one electron at once (negative U), and there the charge 0 lies 0.24 eV higher.", "Counting from the valence-band top, the study from r²SCAN's energies, in the same gap, has (+2/+1) at 0.88 eV; (+1/0) at 0.93 eV; (0/−1) at 1.00 eV. That study's energy at a charge of 0 isn't plain r²SCAN's, whose self-interaction tends to spread a carrier. The trapped hole's energy is taken from its orbital, as calculated in the same structure without that carrier.", "At a charge of −1, it has 6 O at 2.03 Å, where Sn had 6 O at 2.08 Å. At a charge of +1, it has 5 O at 1.88 to 2.05 Å, where Sn had 6 O at 2.08 Å (of which 1 O is now 2.40 Å away), and lies 0.3 Å off the site, and one O atom has moved 1.1 Å off its site, and two O have formed a bond of 1.50 Å. At a charge of +2, with one unpaired electron and 57% of the atoms' spin on one O, it has 5 O at 1.85 to 2.12 Å, where Sn had 6 O at 2.08 Å (of which 1 O is now 2.44 Å away), and lies 0.4 Å off the site, and one O atom has moved 1.2 Å off its site, and two O have formed a bond of 1.45 Å.", "At a charge of +1, HSE06 leaves a force of 1.1 eV/Å, net of any in the perfect cell, on an atom, so that state might gain up to some tenths of an eV by relaxing. With self-interaction taken out, the study in r²SCAN traps a hole 1.00 eV from the valence-band top, at a charge of 0. Methods can differ by half an eV or more on such a carrier, even on one structure.", "HSE06 often makes so wide a gap too narrow, by a few tenths of an eV or, in the widest, by over 2 eV, so levels may lie further from one edge or both than is given, and one just inside the true gap may be missed.", "The remaining notes are on the crystal's structure and ground state.", "The crystal lies 99 meV per atom above another structure of this formula, one from the Materials Project in space group P4_2/mnm."]}, "run_times": {"this_property": ["Our DFT code, r²SCAN single point (12 atoms, 5×5×5 k-mesh): 7 s on 4 vCPUs (Intel Xeon).", "Our DFT code, HSE06 single point with band energies (12 atoms, 5×5×5 k-mesh, bands at 1 k-point): 22 s on 16 vCPUs (Intel Xeon).", "Our DFT code, r²SCAN single point with band energies (12 atoms, 128 k-points, bands at 4 k-points): 6 s on 4 vCPUs (Intel Xeon).", "Our DFT code, r²SCAN DFPT Γ-point phonons, permittivity and Born charges with their ground state (12 atoms, 108 k-points, further k-points of its own for the field's response): 27 s on 16 vCPUs (AMD EPYC).", "pydefect, finite-size charge corrections, 26 runs: 2 to 5 s each on 4 vCPUs, summing to 65 s.", "Its runs, timed or not, include those on the perfect crystal, and the semilocal search for the defect's structures."]}}